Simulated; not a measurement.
{"formula": "KBOF2", "space_group": "P2_1/c", "property": "point defect", "of": {"defect": "Be on B's site", "site": ["B", "4e", 0.0844, 0.1476, 0.1762]}, "method": {"name": "HSE06 supercell at one k-point, with the atoms held where r²SCAN left them after a search in PBEsol, and corrected for its size", "program": "VASP 6.6.1, with our DFT code for the band gap and the permittivities, and pydefect 0.10.1 for the correction"}, "notes": ["Only the nearest neighbours are listed, so longer bonds may be left out.", "The remaining notes are on the crystal's structure and ground state.", "The gap in r²SCAN is typically 20 to 30% too narrow, by our tests."], "caution": "Some of these results are doubtful; see the notes after them.", "structure": {"cell": {"a": 9.732, "b": 6.919, "c": 15.077, "beta": 128.7}, "sites": [["K", "4e", 0.1039, 0.0928, 0.431], ["K", "4e", 0.2852, 0.5664, 0.5823], ["K", "4e", 0.347, 0.7163, 0.8527], ["B", "4e", 0.0844, 0.1476, 0.1762], ["B", "4e", 0.2859, 0.1079, 0.6913], ["B", "4e", 0.346, 0.2332, 0.8654], ["O", "4e", 0.1414, 0.2386, 0.6256], ["O", "4e", 0.1999, 0.1392, 0.2967], ["O", "4e", 0.3576, 0.0828, 0.8062], ["F", "4e", 0.051, 0.549, 0.6313], ["F", "4e", 0.0896, 0.7152, 0.3665], ["F", "4e", 0.2292, 0.5818, 0.1357], ["F", "4e", 0.3431, 0.1514, 0.9531], ["F", "4e", 0.421, 0.1662, 0.6827], ["F", "4e", 0.4902, 0.6547, 0.0692]], "relaxed_in": "r²SCAN", "starting_structure": "a measured one from the Crystallography Open Database"}, "values": {"host_band_gap_eV": 8.11, "stable_charges": [0, -1], "transition_levels": [{"charges": "0/-1", "above_valence_band_eV": 2.15, "below_conduction_band_eV": 5.96}]}, "ground_state": {"method": "r²SCAN", "program": "our DFT code", "energy_above_hull_meV_per_atom": 0, "magnetic_order": "none"}, "notes_on_the_results": {"notes": ["Charges from +1 to −1 were calculated, in a supercell of 120 atoms whose images lie 11.9 Å apart. There, at one mean-value k-point, away from Γ, VASP relaxed eleven defect structures with PBEsol, and then, with r²SCAN, the best at each charge that the defect held. A relaxation stops, often at its first step in the second functional, once it is predicted to gain under 4 meV more in the first or 8 meV in the second, and that gain is counted. One that runs out of steps may have up to 50 meV left. The size correction (after Kumagai and Oba) uses a static permittivity of 4.8 to 5.6 by axis. Of three sites it is on the one that is lowest at a charge of −1, by 0.03 and 0.06 eV in PBEsol. Its other charges were started only there, and on another site its levels may differ.", "VASP then ran HSE06 on two of the defect's structures and on the perfect cell, with the atoms held. Those are the states that were stable in r²SCAN or might become so, and the hybrid hasn't tested any other charge. The valence-band top is the perfect cell's highest level, moved by r²SCAN's step from its k-point to the true top, and the gap of 8.1 eV is HSE06's by our DFT code.", "As the Fermi level rises through the gap, the defect's charge goes from 0 to −1. (0/−1) lies 2.15 eV above the valence-band top and 5.96 eV below the conduction-band bottom. No positive state was found to be stable in the gap.", "Counting from the valence-band top, the study from r²SCAN's energies, in the same gap, has (0/−1) at 2.24 eV.", "At a charge of −1, it has 2 O at 1.57 to 1.61 Å and 2 F at 1.59 Å, where B had 2 O at 1.42 Å and 2 F at 1.46 Å. At a charge of 0, with one unpaired electron and 92% of the atoms' spin on two O, it has 2 F at 1.52 Å and 2 O at 1.61 Å, where B had 2 O at 1.42 Å and 2 F at 1.46 Å.", "HSE06 often makes so wide a gap too narrow, by a few tenths of an eV or, in the widest, by over 2 eV, so levels may lie further from one edge or both than is given, and one just inside the true gap may be missed."], "on_the_method": {"known_error": "Only two deep acceptors' levels were checked, which were 0.06 and 0.13 eV deeper than measured."}}, "run_times": {"this_property": ["Our DFT code, r²SCAN single point (60 atoms, 12 k-points): 32 s on 4 vCPUs (Intel Xeon Platinum 8375C).", "Our DFT code, HSE06 single point (60 atoms, 8 k-points): 3.5 min on 32 vCPUs (Intel Xeon).", "Our DFT code, r²SCAN single point with band energies (60 atoms, 45 k-points, bands at 4 k-points): 18 s on 16 vCPUs (Intel Xeon).", "Our DFT code, r²SCAN DFPT Γ-point phonons, permittivity and Born charges with their ground state (60 atoms, 12 k-points, further k-points of its own for the field's response): 9 s on one H100 GPU.", "pydefect, finite-size charge corrections, 12 runs: 2 to 3 s each on 4 vCPUs, summing to 27 s.", "Its runs, timed or not, include those on the perfect crystal, and the semilocal search for the defect's structures."]}}